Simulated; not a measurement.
{"formula": "Ca6Bi3P", "space_group": "C2/m", "property": "band gap", "method": {"name": "HSE06, without phonons or spin–orbit coupling, but for the values that name the coupling", "program": "dft", "known_error": "In our tests on 56 compounds of Tl, Pb or Bi, HSE06 without spin–orbit coupling missed the measured gap by 0.5 eV on average, and was usually too wide."}, "notes": ["The change that spin–orbit coupling makes to the gap is from HSE06 made self-consistent with it.", "In our tests on 16 gaps under 4 eV, HSE06 with the coupling was 0.2 eV narrower than measured on average, and it can be 1 eV narrower in an ionic crystal."], "structure": {"cell": {"a": 13.547, "b": 7.699, "c": 7.938, "beta": 123.04}, "sites": [["Ca", "4i", 0.2648, 0, 0.1439], ["Ca", "8j", 0.0772, 0.2543, 0.3416], ["Bi", "2a", 0, 0, 0], ["Bi", "4i", 0.2449, 0, 0.7258], ["P", "2d", 0, 0.5, 0.5]], "relaxed_in": "r²SCAN+rVV10", "starting_structure": "a calculated one from the Alexandria database"}, "values": {"band_gap_eV": 1.23, "gap_type": "direct", "valence_top_at": "Γ", "conduction_bottom_at": "Γ", "least_direct_gap_eV": 1.23, "band_gap_with_spin_orbit_eV": 0.82, "least_direct_gap_with_spin_orbit_eV": 0.82}, "ground_state": {"method": "r²SCAN+rVV10", "program": "dft", "energy_above_hull_meV_per_atom": 111, "band_gap_eV": 1.21, "band_gap_with_spin_orbit_eV": 0.86, "magnetic_order": "none"}, "run_times": {"this_property": ["HSE06 single point with band energies (10 atoms, 48 k-points, bands at 6 k-points): 25 s on 16 vCPUs (AMD EPYC).", "HSE06 single point (10 atoms, 16 k-points): 8 s on 16 vCPUs (AMD EPYC).", "HSE06+SOC single point (10 atoms, 16 k-points): 38 s on 16 vCPUs (AMD EPYC).", "Together these used 19 vCPU-minutes."]}}